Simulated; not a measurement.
{"formula": "LiPuHfS4", "space_group": "Imma", "property": "band gap", "method": {"name": "HSE06, without phonons or spin–orbit coupling", "program": "dft", "known_error": "We have no test on such magnets, and in our tests on four magnetic dioxides of actinides HSE06 missed the measured gap by 0.3 eV on average."}, "notes": ["HSE06 with spin–orbit coupling isn't set up here for magnets.", "Spin–orbit coupling, which is left out, splits a partly filled f shell, and may change this gap markedly.", "The remaining notes are on the crystal's structure and ground state.", "A partly filled 5f shell has several states in r²SCAN, and a calculation can end in one that is up to 0.1 eV per atom above the lowest, with another gap and another ranking of the magnetic orders.", "r²SCAN puts the filled 5f levels of plutonium too high and the empty ones too low, so the real gap may be much wider than r²SCAN's.", "r²SCAN can choose the wrong magnetic order, or give one to a crystal that really has none."], "caution": "The crystal's structure or ground state is in some doubt; see the notes after the results.", "values": {"band_gap_eV": 1.41, "gap_type": "direct", "valence_top_at": "Γ", "conduction_bottom_at": "Γ", "least_direct_gap_eV": 1.41, "band_gap_with_spin_orbit_eV": null}, "structure": {"cell": {"a": 7.473, "b": 8.096, "c": 11.077}, "sites": [["Li", "4e", 0, 0.25, 0.6219], ["Pu", "4a", 0, 0, 0], ["Hf", "4c", 0.25, 0.25, 0.25], ["S", "8h", 0, 0.031, 0.2511], ["S", "8i", 0.2489, 0.25, 0.0211]], "relaxed_in": "r²SCAN", "starting_structure": "a calculated one from the Alexandria database"}, "ground_state": {"method": "r²SCAN", "program": "dft", "energy_above_hull_meV_per_atom": 29, "band_gap_eV": 0.11, "band_gap_with_spin_orbit_eV": 0.0, "magnetic_order": "ferromagnetic", "kind_of_order_is_decided_in_this_method": false}, "notes_on_the_results": {"notes": ["Both edges belong to the majority spin.", "The remaining notes are on the crystal's structure and ground state.", "The ground state's moments on plutonium are the spins alone, without the orbital moments that spin–orbit coupling brings. The real moments on plutonium, and their order, may be quite different, or they may vanish.", "The magnetic order is undecided, since the lowest states are too close to rank with confidence.", "The gap depends on the order: in r²SCAN and on the same k-points, another state, with opposed spins and no net moment, has a gap that is 0.16 eV wider."]}, "run_times": {"this_property": ["HSE06 single point with band energies, 2 runs (14 atoms, 3×3×3 k-mesh, bands at 5 k-points, spin-polarised): 6.8 to 40 min each on 16 vCPUs (Intel Xeon).", "PBEsol+U single point, 3 runs (14 atoms, 2×2×2 k-mesh, spin-polarised): 21 to 87 s each on 4 vCPUs (Intel Xeon), summing to 2.4 min.", "PBEsol+U search for the lowest filling of the orbitals (14 atoms, 2×2×2 k-mesh, spin-polarised, light settings): 3.0 min on 4 vCPUs (Intel Xeon).", "Together these used 13 vCPU-hours."]}}